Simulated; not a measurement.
{"formula": "KCu2InCl6", "space_group": "R-3", "property": "refractive index and optical absorption", "method": {"name": "r²SCAN+rVV10 by independent particles, moved to HSE06's gap, without excitons, local fields, phonons or spin–orbit coupling", "program": "dft", "known_error": "In our tests on 54 crystals with direct gaps over 1.2 eV, it missed the refractive index measured below the gap by 3% on average, while Abbe numbers were about a quarter too high, and absorption near the edge was often only half the measured."}, "notes": ["The onsets share the error of HSE06's gap. In our tests on 80 compounds of Cu or Ag, HSE06 missed the measured gap by 0.35 eV on average, and was usually too narrow.", "The remaining notes are on the crystal's structure and ground state.", "r²SCAN binds monovalent Cu in halides too weakly against divalent Cu and the metal, by 0.3 to 0.5 eV for each Cu atom in our tests against measurement. So it makes the real CuCl, CuBr and CuI unstable, and halides with less Cu too stable.", "r²SCAN+rVV10 puts Cu's and Ag's filled d levels too high, so such a compound's gap is typically 1 to 2 eV too narrow, and can close."], "caution": "Some of these results are doubtful; see the notes after them.", "values": {"refractive_index_at_long_wavelengths": 1.81, "electronic_permittivity": 3.28, "refractive_index_at_589_nm": 1.87, "refractive_index_at_589_nm_by_polarisation": {"across c": 1.94, "along c": 1.74}, "birefringence_at_long_wavelengths": 0.148, "birefringence_at_589_nm": 0.194, "abbe_number": 14, "onset_of_direct_absorption_at_1_per_μm_eV": 3.03, "onset_above_band_gap_eV": 0.1, "onset_of_direct_absorption_at_10_per_μm_eV": 3.49, "direct_absorption_at_589_nm_per_μm": 0, "efficiency_of_an_ideal_solar_cell_0.5_μm_thick_by_direct_absorption_percent": 4.2}, "structure": {"cell": {"a": 6.711, "c": 19.661}, "sites": [["K", "3a", 0, 0, 0], ["Cu", "6c", 0, 0, 0.2312], ["In", "3b", 0, 0, 0.5], ["Cl", "18f", 0.0129, 0.3698, 0.0925]], "relaxed_in": "r²SCAN+rVV10", "starting_structure": "a calculated one from the Alexandria database"}, "ground_state": {"method": "r²SCAN+rVV10", "program": "dft", "energy_above_hull_meV_per_atom": 49, "magnetic_order": "none"}, "notes_on_the_results": {"notes": ["Every transition is moved up by 1.32 eV, which makes the least direct gap 2.95 eV, as in HSE06. That is also its band gap, to within 0.02 eV.", "The transition across r²SCAN+rVV10's least direct gap, at Γ, is forbidden or nearly so: its Kane energy 2|p|²/m is under 0.01 eV. The first transition at that point whose mean Kane energy is 1 eV or more lies 2.73 eV higher.", "Some polarisation reaches 1 per μm at 3.02 eV, and at 3.46 eV all of them do, a spread of 0.44 eV. By axis, it is first reached at 3.02 eV across c and 3.46 eV along c.", "Up to 10 eV, the mean ε₂, smoothed by 0.1 eV, has peaks of 2.2 at 3.8 eV, 1.5 at 4.3 eV and 3.0 at 7.2 eV.", "Sunlight (AM1.5G) offers 2.3 mA/cm² above the band gap of 2.93 eV, of which a film 500 nm thick on a mirror, with no reflection at its front, absorbs 1.7. With only the radiative loss of a perfect absorber with that gap, a film's efficiency would be 4.2%.", "Spin–orbit coupling, which is left out, narrows the band gap by 0.08 eV, and may move the onsets by as much."]}, "run_times": {"this_property": ["HSE06 single point with band energies (10 atoms, 50 k-points, bands at 2 k-points): 56 s on 16 vCPUs (Intel Xeon).", "r²SCAN+rVV10 single point with independent-particle optics (10 atoms, 81 k-points, 98 bands, k·p interpolation between the k-points): 27 s on 4 vCPUs (Intel Xeon).", "r²SCAN+rVV10 single point with independent-particle optics (10 atoms, 81 k-points, 1 k-point for the optics, 19 empty bands): 30 s on 4 vCPUs (Intel Xeon).", "Together these used 19 vCPU-minutes."]}}